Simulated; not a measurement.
{"property": "adsorption energy", "adsorbate": "iPrOH", "adsorbate_name": "isopropanol", "adsorbate_formula": "C3H8O", "surface": "bare Mo(110)", "series": ["Adsorption of water and the alcohols, ROH, on bare Mo(110), changing the group R", "Adsorption of iPrOH on the close-packed faces of bare metals, changing the metal", "Adsorption of iPrOH on the metals, nitrides and oxides that meet in selective deposition, changing the surface"], "definition": "The energy of the slab with one adsorbate, less those of the relaxed clean slab and the free adsorbate, so that a negative one means binding. It has no zero-point, thermal or spin–orbit term.", "method": "Plane-wave PAW DFT, with a dipole correction and Gaussian smearing of 0.2 eV, extrapolated to none. r²SCAN+rVV10 relaxed the slabs at a cutoff of 570 eV with a Γ-centred 3×3 mesh. rev-vdW-DF2 and vdW-DF2 each relaxed the lowest structure and its references again, with no search of its own (so a looser form may be lower in it) and with the slab scaled to its own lattice, at 510 eV (570 for vdW-DF2). The free adsorbate is in a box, at Γ with 0.01 eV of smearing, relaxed from a conformer that the learned potential OrbMol chose. The DFT code's cutoffs are the middle of a smooth edge, and its single points have its search for lower electronic states. The slab's runs have no spin.", "slab": "The slab was cut from the bulk crystal, with 4 atomic layers. The lowest 2 are held at the bulk's places. Its cell has 64 Mo, and one adsorbate on one side, which is 0.89 per nm².", "search": "The learned potential PET-MAD with D3 and another learned potential proposed poses from 240 starts and 64 further moves. DFT took a few steps in 10 trials, and went on to relax 4. The search was for the whole molecule, and didn't look for its reactions, whose products may lie much lower. Starts were put in contact, so a barrier may lie between the gas and a structure here.", "known_errors": "Against 16 measured energies of NH₃ and small organic molecules on Cu, Ag, Au and Pt, r²SCAN+rVV10 failed our check. It missed them by 0.22 eV on average (31% of their mean), always binding too strongly, and changes between like cases by 0.22 eV (42%). The other methods' errors in the energies were 11% in rev-vdW-DF2, 34% in vdW-DF2 and 55% in RPBE (4 cases). Against the RPA on its own structures, on Cu, Ru, Mo and TiN, r²SCAN+rVV10 bound molecules more strongly by 0.42 eV on average (44%, in 38 cases), and atoms and radicals by 0.45 eV (12%, in 17). rev-vdW-DF2 did so by 21% and 13%. In 70 random cases, two searches that were at least as thorough as this one differed by over 0.05 eV in five (by up to 1.2 eV, or about 50%), and in a sixth only one of them found a minimum with the molecule whole. So a lower structure is missed in a few per cent or more. In 25 cases, 1.3 to 2 times the area moved the energy by 0.02 eV on average (1%), and 0.19 at most. On ten metallic faces two more held layers moved CO's and O's energies by 0.06 eV on average (2%), and by 0.13 at most.", "adsorption_energy_eV": {"r²SCAN+rVV10": -1.2, "rev-vdW-DF2": -1.03, "vdW-DF2": -0.75}, "agreement": "The 3 functionals agree on the sign. They span 0.45 eV, or 38% of r²SCAN+rVV10's value.", "log10_of_the_desorption_rate_per_s": {"about": "Only an estimate, which takes the binding energy for the barrier. Its prefactor of 1e16 per second is assumed, and could be off by two or three powers of ten. Each 0.1 eV of error in the energy is about another, and r²SCAN+rVV10 mostly binds too strongly, so the true rate is probably higher, and may lie outside the range. A reaction may come first.", "150 °C": {"r²SCAN+rVV10": 2, "range_over_the_functionals": [2, 7]}, "300 °C": {"r²SCAN+rVV10": 5, "range_over_the_functionals": [5, 9]}}, "in_r²SCAN+rVV10": {"geometry": {"about": "A bond here is a distance within 0.4 Å of the sum of two covalent radii, or 0.3 Å with H.", "binding": "Its O is bonded to 2 Mo of the surface.", "bonds_to_the_surface": {"adsorbate O (which had bonds to 1 C and 1 H) to surface Mo": {"ang": [2.35, 2.38], "bond_index_ICOBI": [0.2, 0.18]}}, "height_of_its_lowest_O_over_the_outermost_Mo_ang": 1.97, "its_most_changed_bonds_free_and_adsorbed_ang": {"C–O": [[1.432, 1.49]], "O–H": [[0.961, 0.974]], "C–C": [[1.519, 1.507], [1.513, 1.507]]}, "angles_free_and_adsorbed_deg": {"at its bonded O": [[108.0], [109.7]]}, "largest_move_in_the_slab_but_for_H_ang": {"Mo": 0.08}, "shortest_distance_to_its_periodic_images_ang": 6.6}, "parts_of_the_energy_eV": {"straining_the_slab": 0.09, "straining_the_adsorbate": 0.09, "joining_the_two_in_those_shapes": -1.38}, "rVV10's_term_within_the_whole_eV": -0.38, "bader_charges_e": {"net_on_the_adsorbate's_atoms": -0.04, "at_its_closest_bonds_before_and_after": {"adsorbate O (which had bonds to 1 C and 1 H)": [-1.11, -1.18], "surface Mo": [-0.07, 0.1]}}, "dipole_of_the_free_adsorbate_debye": 1.6, "work_function_clean_and_covered_eV": [4.74, 3.71], "d_band_centre_of_the_clean_site_from_the_fermi_level_eV": {"Mo": -0.22}, "other_relaxed_structures": [{"binding": "Its O is bonded to 1 Mo of the surface.", "closest_bonds": ["adsorbate O (which had bonds to 1 C and 1 H) to surface Mo, 2.24 Å"], "energy_from_the_same_zero_eV": -1.13}], "structure": {"about": "In Å, from the slab's nearest atom, with z along the outward normal.", "cell_ang": [[10.891, 0.0, 0.0], [-3.63, 10.268, 0.0], [0.0, 0.0, 28.0]], "adsorbate": ["C -1.61 2.21 3.84", "C -1.34 0.94 3.07", "C -0.71 -0.18 3.86", "O -0.45 1.27 1.93", "H -0.69 2.60 4.28", "H -2.04 2.97 3.19", "H -2.32 2.00 4.65", "H -2.25 0.60 2.56", "H -0.52 -1.04 3.22", "H 0.23 0.15 4.32", "H -1.39 -0.48 4.66", "H 0.44 1.50 2.26"], "nearest_atoms_of_the_slab": ["Mo 0.00 0.00 0.00", "Mo -0.99 2.56 0.01", "Mo -2.80 -0.03 -0.10", "Mo 1.82 2.60 -0.10", "Mo 2.69 0.01 -0.05", "Mo -3.68 2.56 -0.05", "Mo -1.85 -2.58 -0.05", "Mo 0.86 -2.55 -0.05", "Mo -1.84 5.11 -0.05", "Mo -5.50 0.00 -0.05"]}}, "as_the_other_functionals_relaxed_it": {"rev-vdW-DF2": {"lattice_longer_by_percent": 0.1, "bond_from_its_O_to_Mo_ang": 2.36}, "vdW-DF2": {"lattice_longer_by_percent": 2.7, "bond_from_its_O_to_Mo_ang": 2.48}}, "orbital_levels_from_the_vacuum_eV": {"about": "An empty level within 1.2 eV of the vacuum is left out.", "r²SCAN+rVV10": {"free_adsorbate": {"highest_filled": -6.49}}}, "runs_below": "They are those on the slab with its adsorbate, and any that ran out of memory. The references' had like inputs, and are left out with their warnings. The first steps were stopped after six on purpose, which the DFT code can call a failure.", "run_times": ["relaxations with a learned potential, and not DFT, 2 runs (76 atoms): 2 to 25 s each on one shared H100.", "anneals by molecular dynamics, and relaxations with a learned potential, and not DFT (76 atoms): 54 s on one shared H100.", "search for poses with the learned potential PET-MAD-S 1.6.0 and D3 (76 atoms): 1,296 s on 16 vCPUs (AMD EPYC).", "r²SCAN+rVV10 first steps from several poses in the DFT code, 3 runs (76 atoms): 885 to 2,278 s each on 8 vCPUs (AMD EPYC).", "r²SCAN+rVV10 relaxation, 4 runs (76 atoms): 129 to 1,729 s each on 8 vCPUs (AMD EPYC).", "run in the DFT code that needed more memory, 2 runs: 310 to 521 s each on 8 vCPUs (AMD EPYC).", "r²SCAN+rVV10 single point (76 atoms): 294 s on 16 vCPUs (AMD EPYC).", "r²SCAN+rVV10 single point, 2 runs (76 atoms): 289 to 296 s each on 8 vCPUs (AMD EPYC).", "rev-vdW-DF2 relaxation (76 atoms): 697 s on 8 vCPUs (AMD EPYC).", "rev-vdW-DF2 single point (76 atoms): 136 s on 8 vCPUs (Intel Xeon).", "vdW-DF2 relaxation (76 atoms): 653 s on 8 vCPUs (AMD EPYC).", "vdW-DF2 single point (76 atoms): 74 s on 16 vCPUs (AMD EPYC)."]}